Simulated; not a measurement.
{"property": "core-level binding energies and their shifts (XPS)", "surface": "4H-SiC(0001), with one OH on each top Si atom", "species": "O (oxygen atom), adsorbed whole. It is bonded to 1 O of the surface. It accepts 2 hydrogen bonds.", "structure_from": "r²SCAN+rVV10 in our DFT code relaxed it, after a search with a learned potential. It's the lowest structure found in which the adsorbate stays whole, but the search also met a lower product of a reaction. In that functional it lies at -0.46 eV from the clean slab and the free adsorbate.", "series": ["Core levels after adsorption of single atoms on 4H-SiC(0001), with one OH on each top Si atom, changing the element", "Core levels after adsorption of OHx on 4H-SiC(0001), with one OH on each top Si atom, changing the number of H", "Core levels after adsorption of O on hydroxylated (0001) faces of semiconductors, changing the compound"], "slab": "The slab was cut from the bulk crystal, with 4 bilayers and an H-capped back. The lowest bilayer and its H are held. The best arrangements from annealing with the learned potential PET-MAD-S were at most 0.01 eV lower in DFT. Here its cell has 48 C, 48 Si, 24 H and 13 O in all, on 0.98 nm², which makes 1.02 of the added species per nm². The full, ordered layer is an idealised ending. It ends on a hexagonally stacked bilayer, which is one of this polytype's two sorts of terrace.", "definition": "A binding energy is the energy that takes one electron out of that atom's core shell, with the other electrons relaxed and the nuclei held, as in the main line of an X-ray photoelectron spectrum (XPS). It counts from the clean face's vacuum level, with the substrate's own lines held where they are on the clean face, as spectra are aligned in practice. A measured spectrum counts from the sample's Fermi level, and so lies several eV lower, so it's the distances between the lines here, the substrate's included, that compare with one. A shift is this line less the other, so that a positive one is a higher binding energy. Its initial-state part is the change in the depth of the shell's Kohn–Sham level without a hole, and its final-state part is the rest, which is negative where the hole is better screened. Satellites, multiplets and vibrations are left out.", "method": "Plane-wave PAW DFT in VASP 6.6.1, in r²SCAN, HSE06 and PBEsol, all on that one structure, with a cutoff of 450 eV, real-space projectors, Gaussian smearing of 0.05 eV, the Γ point, and the Coulomb kernel cut off across the vacuum. The PAW files are C, Si_GW, H and O. Each energy is the difference of two self-consistent total energies, with and without the hole (ΔSCF). The hole is spherical and has no spin, and the rest of the core is frozen. The runs have no spin. The electron leaves the slab. Our own classical correction turns the thin slab, with a hole in every cell, into a thick solid with one hole. It treats the hole as a charge in a layered dielectric (after Komsa and Pasquarello, Phys. Rev. Lett. 110, 095505, 2013), whose permittivity is the slab's own answer to a field in r²SCAN. With a hole the bands' fillings are held, with few or no empty bands, so VASP's warnings of too few bands and of their order are expected. The energy is minimised until a step gains under 3 meV, or for at most 16 steps (twice, if those still gain over 30), in PBEsol from the ground state's orbitals, and then in each other functional from the last one's. That aims at the state which grows out of the ground state, though where the hole pulls an empty level down, electrons can drift into it. Charges are Bader's, from critic2, and count the hole's own. They're only a rough guide to a shift, since a hole makes its atom's basin swell, and the border between two atoms of one element moves easily. So a species' gain of Bader electrons overstates what the hole draws from the slab, most of all where its atom is bonded to the surface. A bond here is a distance within about 0.4 Å of the sum of two covalent radii.", "scale": "The calculation gives only differences, so each functional is made to match one measured line of each element, which no shift depends on: O 1s at 539.9 eV in H2O gas (as given by Ozaki et al., 2016); C 1s at 290.84 eV in CH4 gas (as given by Wang and Chong, 2025); Si 2p3/2 at 107.1 eV in SiH4 gas (our estimate from the 107.3 eV that Ozaki et al., 2016 give for Si 2p, which we take for the doublet's centre).", "known_errors": "Our lab check was on bare and ended faces of Si, Ge, diamond and SiC, small organic molecules on Si and Ge, and bare III–V faces. r²SCAN missed 31 measured shifts between two lines of one element in one sample by 0.12 eV on average, or 25% of their mean size (HSE06 by 0.12 eV and PBEsol by 0.14 eV), and by 0.6 at most, and had the right sign in 24 of the 25 of 0.2 eV or more. It missed 6 distances between lines of unlike elements by 0.17 eV on average, or 0.06% (HSE06 by 0.16 eV and PBEsol by 0.24 eV), and by 0.3 at most. In a change of those from one species or surface to another it missed by 0.23 eV, or 25% of the changes' mean size. That met our own marks. On the molecules by which we chose the PAW files, r²SCAN's shifts differed on average from those of all-electron PySCF, whose whole core relaxes, by 0.03 eV for O (2%; 8 molecules; 0.05 eV in the final-state part alone), 0.05 eV for C (1%; 10 molecules; 0.03 eV in the final-state part alone) and 0.18 eV for Si (7%; 6 molecules; 0.11 eV in the final-state part alone). In tests on a few insulators and semiconductors, a line moved by 0.03 eV on average and 0.16 at most with the holes twice as far apart, at the same coverage (21 holes, in PBEsol); by 0.03 eV on average and 0.10 at most with a thicker slab (9 holes, in PBEsol); by 0.01 eV on average and 0.08 at most with a finer k-mesh (15 holes, in PBEsol); by 0.03 eV on average and 0.13 at most with a cutoff of 600 eV and exact projectors (9 holes, in r²SCAN). Between our thin slabs of one compound, the distance of the substrate's own lines from each other varies by up to about 0.4 eV (0.7 in SrTiO₃). No shift of a surface species from a free molecule was checked against measurements, and such a one also has the error of the face's vacuum level. The lines are for this coverage, and include the field of the species in the other cells. In three PBEsol tests outside metals, a quarter of the coverage moved a line by 0.14 to 0.37 eV, or 14 to 27% of the species' change to the vacuum level. A line also depends on its structure: bonds 0.02 Å shorter moved one molecule's Hf 4f by 0.22 eV.", "substrate": {"about": "Its own lines are of a hole on one atom near the clean slab's middle, which is only 6 Å under its outermost atoms, moved by their initial-state shifts to the mean of that element's atoms there.", "binding_energy_eV": {"Si 2p3/2": {"r²SCAN": 105.33, "HSE06": 105.47, "PBEsol": 105.29}, "C 1s": {"r²SCAN": 287.65, "HSE06": 287.85, "PBEsol": 287.87}}, "electronic_permittivity_in_the_slab's_middle_in_r²SCAN": 6.7, "change_of_the_vacuum_level_from_the_clean_face's_in_r²SCAN_eV": 0.48}, "lines": [{"line": "O 1s", "atom": "O1", "which_is": "O, bonded to O of the surface", "atoms_like_it_with_itself": 1, "bond_lengths_ang": {"surface O": [1.47]}, "hydrogen_bonds": ["accepted from O, 1.68 Å from the H", "accepted from O, 1.53 Å from the H"], "height_over_the_clean_face's_outermost_heavy_atom_ang": 1.0, "doubt": "Its energy was slow to settle, probably as electrons drifted into a level that the hole pulls down. So every functional's value may include some or all of that transfer, and a measured line may be split, or lie higher. ", "binding_energy_eV": {"r²SCAN": 536.27, "HSE06": 536.56, "PBEsol": 536.3}, "shifts": [{"from": "free H2O's O bonded to 2 H", "eV": {"r²SCAN": -3.63, "HSE06": -3.34, "PBEsol": -3.6}, "initial-state_part_in_r²SCAN_eV": 0.24, "final-state_part_in_r²SCAN_eV": -3.87}], "in_r²SCAN": {"bader_charge_without_and_with_the_hole_e": [-0.51, -0.23], "species'_gain_of_bader_electrons_with_the_hole": 0.72, "correction_for_the_hole's_images_already_included_eV": 3.22}}, {"line": "O 1s", "atom": "O2", "which_is": "surface O bonded to H and Si, and to O of the species", "atoms_like_it_with_itself": 1, "bond_lengths_ang": {"H": [0.99], "Si": [1.76], "species O": [1.47]}, "hydrogen_bonds": ["donated to O, 1.82 Å from the H"], "height_over_the_clean_face's_outermost_heavy_atom_ang": 0.0, "doubt": "Its energy was slow to settle, probably as electrons drifted into a level that the hole pulls down. So every functional's value may include some or all of that transfer, and a measured line may be split, or lie higher. ", "binding_energy_eV": {"r²SCAN": 539.43, "HSE06": 539.4, "PBEsol": 539.44}, "in_r²SCAN": {"bader_charge_without_and_with_the_hole_e": [-1.0, -0.64], "correction_for_the_hole's_images_already_included_eV": 3.25}}], "agreement_of_the_functionals": {"shifts_whose_sign_they_agree_on": 1, "shifts_whose_sign_they_disagree_on": 0, "their_mean_span": "0.29 eV, or 8% of the shifts' mean size"}, "clean_face's_top_atoms'_binding_energies_in_r²SCAN_eV": ["O bonded to H and Si, 0.0 Å deep: 536.83"], "structure": {"about": "In Å, with z along the outward normal. The atoms with lines are numbered, and the rest of the species and the slab's nearest atoms follow.", "cell_ang": [[10.652, 0.0, 0.0], [-5.326, 9.225, 0.0], [0.0, 0.0, 22.0]], "atoms": ["O1 0.00 0.00 0.00", "O2 -1.11 0.05 -0.95", "H -1.84 0.63 -0.60", "H 1.05 0.99 -0.51", "H 1.09 -1.18 -0.48", "Si -0.96 -0.01 -2.71", "O 1.82 1.49 -0.97", "O 1.87 -1.59 -0.97", "O -3.45 1.39 -0.98", "C -1.85 1.53 -3.24", "H -1.70 -2.71 -0.54", "C -1.85 -1.55 -3.24", "C 0.81 -0.03 -3.20", "O -3.54 -1.66 -0.98", "O -0.87 3.10 -0.98", "O -0.89 -3.02 -0.97", "H -4.24 1.04 -0.54", "Si -3.62 1.50 -2.63", "Si -3.63 -1.58 -2.62", "Si 1.72 1.52 -2.59", "Si -0.95 3.08 -2.63", "Si 1.72 -1.58 -2.59", "H -1.65 3.51 -0.56", "Si -0.95 -3.09 -2.61"]}, "run_times": ["the ground state of a slab in VASP, in PBEsol and then r²SCAN and then HSE06, with its answer to a field (133 atoms): 1,073 s on 16 vCPUs (AMD EPYC).", "a core hole of a slab in VASP, in PBEsol and then r²SCAN and then HSE06, 2 runs (133 atoms): 752 to 1,108 s each on 16 vCPUs (AMD EPYC)."]}